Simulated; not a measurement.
{"series": "Ions by the loss of Cl from CCl₃₋ₙIₙ, in the gas", "what_changes": "the number of Cl ligands that I replaces, n", "about": "These values are gathered from the members' own records, and the series may have further members that aren't given here. A pair of members is compared in the methods that have both. The methods disagree on it if two put it in opposite orders, each by more than any stated margin, and it's otherwise too close to tell if one is within that margin. Signs are counted likewise. A percentage is null where the mean size is within the margin. Agreement between methods doesn't show that they're right.", "quantities": [{"quantity": "the threshold at 0 K of dissociative attachment, with the electron on what is lost, in eV", "methods_and_checks": ["A threshold is the least energy that an electron has to bring for the parts at rest, with no barrier or resonance calculated, and a negative one means that the step gives out energy. Single points in PySCF, in a triple-zeta basis with diffuse functions (quadruple zeta for CCSD(T)), on ωB97X-D3(BJ) structures, with a shared spin–orbit shift and, unless the value is vertical, zero-point energy. A member may never have been made. Each ion has the lowest form that any start reached. Other isomers weren't searched for, and may lie lower. Thresholds of attachment aren't checked against measurements."], "members": [{"member": "e⁻ + CCl2I → CClI + Cl⁻", "ωB97M-V": -0.55, "PBE0-D3(BJ)": -0.3, "r²SCAN-D4": -0.42, "B2GP-PLYP-D3(BJ)": -0.48, "CCSD(T)": -0.63}, {"member": "e⁻ + CClI2 → CI2 + Cl⁻", "ωB97M-V": -0.41, "PBE0-D3(BJ)": -0.23, "r²SCAN-D4": -0.37, "B2GP-PLYP-D3(BJ)": -0.4, "CCSD(T)": -0.55}], "agreement": {"margin": 0.05, "all methods": {"on_each_member's_sign": {"agree": 2, "disagree": 0}, "on_each_pair's_order": {"agree": 0, "disagree": 0, "too_close_to_tell": 1}}, "PBE0-D3(BJ) against ωB97M-V": {"on_each_member's_sign": {"agree": 2, "disagree": 0}, "on_each_pair's_order": {"agree": 1, "disagree": 0}, "mean_difference": 0.215, "mean_absolute_difference_as_percent_of_the_mean_size": 44.8, "mean_absolute_difference_in_changes_between_members_as_percent_of_their_mean_size": 50.0}, "r²SCAN-D4 against ωB97M-V": {"on_each_member's_sign": {"agree": 2, "disagree": 0}, "on_each_pair's_order": {"agree": 0, "disagree": 0, "too_close_to_tell": 1}, "mean_difference": 0.085, "mean_absolute_difference_as_percent_of_the_mean_size": 17.7, "mean_absolute_difference_in_changes_between_members_as_percent_of_their_mean_size": 64.3}, "B2GP-PLYP-D3(BJ) against ωB97M-V": {"on_each_member's_sign": {"agree": 2, "disagree": 0}, "on_each_pair's_order": {"agree": 1, "disagree": 0}, "mean_difference": 0.04, "mean_absolute_difference_as_percent_of_the_mean_size": 8.3, "mean_absolute_difference_in_changes_between_members_as_percent_of_their_mean_size": 42.9}, "CCSD(T) against ωB97M-V": {"on_each_member's_sign": {"agree": 2, "disagree": 0}, "on_each_pair's_order": {"agree": 1, "disagree": 0}, "mean_difference": -0.11, "mean_absolute_difference_as_percent_of_the_mean_size": 22.9, "mean_absolute_difference_in_changes_between_members_as_percent_of_their_mean_size": 42.9}}}, {"quantity": "the threshold at 0 K of dissociative ionisation, in eV", "methods_and_checks": ["A threshold is the least energy that an electron has to bring for the parts at rest, with no barrier or resonance calculated, and a negative one means that the step gives out energy. Single points in PySCF, in a triple-zeta basis with diffuse functions (quadruple zeta for CCSD(T)), on ωB97X-D3(BJ) structures, with a shared spin–orbit shift and, unless the value is vertical, zero-point energy. A member may never have been made. Each ion has the lowest form that any start reached. Other isomers weren't searched for, and may lie lower. The check that follows covers only the members that are marked as within it. On 16 measured thresholds of dissociative ionisation (of halomethanes, three hydrides and three carbonyls), ωB97M-V is off by a mean of 0.25 eV (2.1%), which passes the limit of 3% that was set beforehand, as do its trends."], "members": [{"member": "e⁻ + CCl2I → CClI⁺ + Cl + 2 e⁻", "ωB97M-V": 11.63, "PBE0-D3(BJ)": 11.64, "r²SCAN-D4": 11.52, "B2GP-PLYP-D3(BJ)": 11.46, "CCSD(T)": 11.5}, {"member": "e⁻ + CClI2 → CI2⁺ + Cl + 2 e⁻", "ωB97M-V": 11.36, "PBE0-D3(BJ)": 11.31, "r²SCAN-D4": 11.16, "B2GP-PLYP-D3(BJ)": 11.12, "CCSD(T)": 11.13}], "agreement": {"margin": 0.05, "all methods": {"on_each_member's_sign": {"agree": 2, "disagree": 0}, "on_each_pair's_order": {"agree": 1, "disagree": 0}}, "PBE0-D3(BJ) against ωB97M-V": {"on_each_member's_sign": {"agree": 2, "disagree": 0}, "on_each_pair's_order": {"agree": 1, "disagree": 0}, "mean_difference": -0.02, "mean_absolute_difference_as_percent_of_the_mean_size": 0.3, "mean_absolute_difference_in_changes_between_members_as_percent_of_their_mean_size": 22.2}, "r²SCAN-D4 against ωB97M-V": {"on_each_member's_sign": {"agree": 2, "disagree": 0}, "on_each_pair's_order": {"agree": 1, "disagree": 0}, "mean_difference": -0.155, "mean_absolute_difference_as_percent_of_the_mean_size": 1.3, "mean_absolute_difference_in_changes_between_members_as_percent_of_their_mean_size": 33.3}, "B2GP-PLYP-D3(BJ) against ωB97M-V": {"on_each_member's_sign": {"agree": 2, "disagree": 0}, "on_each_pair's_order": {"agree": 1, "disagree": 0}, "mean_difference": -0.205, "mean_absolute_difference_as_percent_of_the_mean_size": 1.8, "mean_absolute_difference_in_changes_between_members_as_percent_of_their_mean_size": 25.9}, "CCSD(T) against ωB97M-V": {"on_each_member's_sign": {"agree": 2, "disagree": 0}, "on_each_pair's_order": {"agree": 1, "disagree": 0}, "mean_difference": -0.18, "mean_absolute_difference_as_percent_of_the_mean_size": 1.6, "mean_absolute_difference_in_changes_between_members_as_percent_of_their_mean_size": 37.0}}}, {"quantity": "the threshold at 0 K of dissociative attachment, with the electron on what remains, in eV", "methods_and_checks": ["A threshold is the least energy that an electron has to bring for the parts at rest, with no barrier or resonance calculated, and a negative one means that the step gives out energy. Single points in PySCF, in a triple-zeta basis with diffuse functions (quadruple zeta for CCSD(T)), on ωB97X-D3(BJ) structures, with a shared spin–orbit shift and, unless the value is vertical, zero-point energy. A member may never have been made. Each ion has the lowest form that any start reached. Other isomers weren't searched for, and may lie lower. Thresholds of attachment aren't checked against measurements."], "members": [{"member": "e⁻ + CCl2I → CClI⁻ + Cl", "ωB97M-V": 1.11, "PBE0-D3(BJ)": 1.17, "r²SCAN-D4": 1.03, "B2GP-PLYP-D3(BJ)": 1.06, "CCSD(T)": 0.97}, {"member": "e⁻ + CClI2 → CI2⁻ + Cl", "ωB97M-V": 0.97, "PBE0-D3(BJ)": 0.99, "r²SCAN-D4": 0.84, "B2GP-PLYP-D3(BJ)": 0.91, "CCSD(T)": 0.79}], "agreement": {"margin": 0.05, "all methods": {"on_each_member's_sign": {"agree": 2, "disagree": 0}, "on_each_pair's_order": {"agree": 1, "disagree": 0}}, "PBE0-D3(BJ) against ωB97M-V": {"on_each_member's_sign": {"agree": 2, "disagree": 0}, "on_each_pair's_order": {"agree": 1, "disagree": 0}, "mean_difference": 0.04, "mean_absolute_difference_as_percent_of_the_mean_size": 3.8, "mean_absolute_difference_in_changes_between_members_as_percent_of_their_mean_size": 28.6}, "r²SCAN-D4 against ωB97M-V": {"on_each_member's_sign": {"agree": 2, "disagree": 0}, "on_each_pair's_order": {"agree": 1, "disagree": 0}, "mean_difference": -0.105, "mean_absolute_difference_as_percent_of_the_mean_size": 10.1, "mean_absolute_difference_in_changes_between_members_as_percent_of_their_mean_size": 35.7}, "B2GP-PLYP-D3(BJ) against ωB97M-V": {"on_each_member's_sign": {"agree": 2, "disagree": 0}, "on_each_pair's_order": {"agree": 1, "disagree": 0}, "mean_difference": -0.055, "mean_absolute_difference_as_percent_of_the_mean_size": 5.3, "mean_absolute_difference_in_changes_between_members_as_percent_of_their_mean_size": 7.1}, "CCSD(T) against ωB97M-V": {"on_each_member's_sign": {"agree": 2, "disagree": 0}, "on_each_pair's_order": {"agree": 1, "disagree": 0}, "mean_difference": -0.16, "mean_absolute_difference_as_percent_of_the_mean_size": 15.4, "mean_absolute_difference_in_changes_between_members_as_percent_of_their_mean_size": 28.6}}}]}